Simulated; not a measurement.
{"property": "how strain changes a hop's barrier", "host": "zinc-blende ZnSe", "formula": "ZnSe", "defect": "Cu on a site of Zn paired with a vacancy of Zn", "symbol": "Cu_Zn–v_Zn", "method": "Plane-wave PAW DFT, in a supercell of 256 sites with one k-point away from Γ, Gaussian smearing of 0.01 eV and no symmetry, at 0 K and without vibrations, dispersion or spin–orbit coupling. The starts are the lowest form and the highest saddle of the lowest path for long-range travel that a search with elastic bands had found in r²SCAN, without strain and with an older build. That path keeps the vacancy within 5.6 Å of the guest. r²SCAN relaxed the atoms to 0.005 eV/Å without strain, and to 0.01 at each strain of the series. The saddle, to twice those forces, came from a minimum-mode search that tested its curvature and order once but not its ends, and was mostly followed by relaxations across that mode and our own Newton steps along it. HSE06 and PBEsol each moved the atoms again, without strain. Each method has its own lattice and elastic constants, and its cutoff's middle is 450 eV in r²SCAN, 390 eV in HSE06 and 390 eV in PBEsol. Each relaxed cell was searched for lower electronic states, with an open shell's net spin held. A strained one starts from the unstrained structure and magnetic order, so another form may come lower under strain. Dipoles come from the stress less the perfect supercell's, averaged over the defect's own symmetry. Charged formation energies have Kumagai and Oba's correction, with r²SCAN's static permittivity and its slope in the strain. Their dipoles take the band edge's own slope, in place of the program's estimated offset. A barrier is a plain difference of energies.", "known_error": "This kind missed its check against measurements. The main methods missed five measured migration volumes, all small, by 93% of their mean size on average. Only one was in a host with a gap, germanium, where r²SCAN has the right sign but over twice the size. No saddle's anisotropy was checked. A migration volume can depend on the supercell's size, mostly in oxides and Ge. In r²SCAN a larger supercell changed 13 of 77 migration volumes by over 10% and 0.5 Å³, with a median of 19% among those. Ten of them were among the 32 in oxides, and two among the five in Ge.", "definitions": "Strain and stress are positive in tension. The conventional cell's a lies along x and its b in the plane of x and y, and tensors are listed as xx, yy, zz, yz, xz and xy. The elastic dipole is minus the formation energy's slope in the strain, with the atoms' chemical potentials fixed. The relaxation volume is that energy's slope in the pressure, where 1 Å³ is 6.24 meV/GPa. It's the crystal's change of volume at a fixed number of sites. An atom's listed neighbours are only its nearest, and may leave out bonds that are over about a tenth longer. So these volumes and the series leave out the new site that a vacancy's atom may take elsewhere, which its formation volume and enthalpy would include. A charged defect's values depend on where its electrons go, and have the Fermi level tied to the valence band's top unless they name the conduction band. Where a strain splits either edge, dipoles and slopes take its mean. The barrier is the saddle's energy over the lowest form's, which needn't lie beside it, and leaves out the defect's formation. The migration dipole is the saddle's less the mean over the lowest form's orientations, and a positive migration volume means that pressure raises the barrier. Under biaxial strain the crystal is a film on the named plane with a free face, and under uniaxial stress a bar along the named direction with free sides, both by linear elasticity. Slopes are for the printed orientation under each equivalent plane or direction. The series takes at each sign the one that lowers the energy most, as if the defect could turn, and does so for the form and the saddle separately, so it gives the easiest copy of this hop, which needn't be enough for long-range travel. The barrier's slopes hold only while a strain splits the lowest form's orientations by less than kT.", "notes": ["This charge needn't be the stable one at a given Fermi level."], "host_crystal": {"space_group": "F-43m", "a_b_c_Å": {"r²SCAN": [5.667, 5.667, 5.667], "HSE06": [5.701, 5.701, 5.701], "PBEsol": [5.634, 5.634, 5.634]}, "volume_per_atom_Å3": {"r²SCAN": 22.74, "HSE06": 23.16, "PBEsol": 22.35}, "bulk_modulus_GPa": {"r²SCAN": 65, "HSE06": 62, "PBEsol": 65}, "elastic_constants_in_r²SCAN_GPa": {"C11": 90, "C12": 53, "C44": 41}, "band_gap_eV": {"r²SCAN": 1.88, "HSE06": 2.34, "PBEsol": 1.24}, "gap_under_pressure_meV_per_GPa": {"r²SCAN": 65.6, "HSE06": 72.1, "PBEsol": 60.9}}, "lowest_form": {"charge": -2, "net_spin_μB": 1, "structure_in_r²SCAN": {"point_group_within_0.04_Å": "m", "in_words": "One Cu has 4 Se at 2.34 to 2.45 Å, and lies on a site of Zn, which in the perfect crystal has 4 neighbours at a mean 2.45 Å. A site of Zn, which in the perfect crystal has 4 neighbours at a mean 2.45 Å, is empty, with 3 Se at 2.29 to 2.30 Å and 1 Se at 2.51 Å from its middle. The largest moments, in μB, are 0.34 on Se, 0.32 on Cu and 0.11 on Se.", "nearest_atoms_Å": ["Cu 1.41 -1.41 -0.02", "Se -2.72 2.72 -1.33", "Se -0.07 2.73 1.34", "Se -2.73 0.07 1.34", "Se 0.07 -0.07 -1.38", "Se 2.79 -2.79 -1.40", "Se 2.81 -0.02 1.43", "Se 0.02 -2.81 1.43"]}, "Bader_charges_and_volumes_in_r²SCAN": "Cu +0.53 e and 15.0 Å³; the perfect host's Se -0.84 e and 30.9 Å³; the perfect host's Zn +0.84 e and 14.6 Å³", "elastic_dipole_eV": {"r²SCAN": [-6.5, -6.5, -5.4, -0.5, 0.5, 1.7], "HSE06": [-5.3, -5.3, -4.2, -0.3, 0.3, 1.5], "PBEsol": [-8.2, -8.2, -7.1, -0.6, 0.6, 1.8]}, "relaxation_volume_Å3": {"r²SCAN": -15.0, "HSE06": -12.6, "PBEsol": -19.2}, "relaxation_volume_with_the_Fermi_level_at_the_conduction_band_Å3": {"r²SCAN": -36.0, "HSE06": -35.7, "PBEsol": -38.7}}, "saddle": {"charge": -2, "net_spin_μB": 1, "structure_in_r²SCAN": {"point_group_within_0.04_Å": "m", "in_words": "One Cu has 4 Se at 2.41 to 2.46 Å and 1 Zn at 2.83 Å, and lies on a site of Zn, which in the perfect crystal has 4 neighbours at a mean 2.45 Å. One Zn lies between the sites, with 1 Se at 2.36 Å and 4 Se at 2.67 to 2.80 Å. A site of Zn, which in the perfect crystal has 4 neighbours at a mean 2.45 Å, is empty, with 3 Se at 2.28 to 2.36 Å and 1 Se at 2.57 Å from its middle. A second has the same distances. The largest moments, in μB, are 0.28 on Cu, 0.12 on Se, 0.12 on Se and 0.11 on Se.", "nearest_atoms_Å": ["Zn -0.30 0.15 0.30", "Cu 1.03 -1.96 -1.03", "Se 2.36 2.24 3.08", "Se -3.08 2.24 -2.36", "Se -0.35 -0.44 -2.30", "Se 2.30 -0.44 0.35", "Se -0.37 2.51 0.37", "Se -0.38 -0.51 3.02", "Se -3.02 -0.51 0.38", "Se 2.44 -3.36 -2.44", "Se -0.38 -3.37 0.38"]}, "Bader_charges_and_volumes_in_r²SCAN": "Cu +0.48 e and 14.6 Å³; Zn +0.92 e and 13.4 Å³", "elastic_dipole_eV": {"r²SCAN": [-10.0, -4.7, -10.0, -0.9, -3.1, 0.9], "HSE06": [-8.7, -2.5, -8.7, -0.3, -3.0, 0.3], "PBEsol": [-11.7, -7.2, -11.7, -1.2, -3.2, 1.2]}, "relaxation_volume_Å3": {"r²SCAN": -20.3, "HSE06": -17.0, "PBEsol": -25.1}, "relaxation_volume_with_the_Fermi_level_at_the_conduction_band_Å3": {"r²SCAN": -41.3, "HSE06": -40.1, "PBEsol": -44.6}}, "hop": {"largest_moves_between_its_ends": "Zn by (-2.7, 0.0, -2.7) Å", "barrier_eV": {"r²SCAN": 1.27, "HSE06": 1.32, "PBEsol": 1.13}, "migration_dipole_eV": {"r²SCAN": [-3.9, 1.4, -3.9, -0.9, -3.1, 0.9], "HSE06": [-3.8, 2.4, -3.8, -0.3, -3.0, 0.3], "PBEsol": [-3.9, 0.6, -3.9, -1.2, -3.2, 1.2]}, "migration_volume_Å3": {"r²SCAN": -5.3, "HSE06": -4.4, "PBEsol": -5.9}, "slopes_of_the_barrier": {"meV_per_%_of_biaxial_strain": {"(0 0 1), (1 0 0)": {"r²SCAN": -20, "HSE06": -30, "PBEsol": -13}, "(0 1 0)": {"r²SCAN": 94, "HSE06": 103, "PBEsol": 84}}, "meV_per_%_of_strain_under_uniaxial_stress": {"[1 1 0], [0 1 -1]": {"r²SCAN": -19, "HSE06": -18, "PBEsol": -18}, "[1 -1 0], [0 1 1]": {"r²SCAN": -1, "HSE06": -12, "PBEsol": 5}, "[1 0 -1]": {"r²SCAN": 17, "HSE06": 22, "PBEsol": 11}, "[1 0 1]": {"r²SCAN": 78, "HSE06": 82, "PBEsol": 74}}}, "classical_rates_with_an_assumed_prefactor_of_1e13_per_s": {"at_400_°C": {"log10_of_hops_per_s": {"r²SCAN": 3.5, "HSE06": 3.1, "PBEsol": 4.6}, "factor_at_1_GPa_of_pressure": {"r²SCAN": 1.8, "HSE06": 1.6, "PBEsol": 1.9}, "range_of_the_methods_in_decades": 1.5}}}, "agreement_of_the_methods": "Each of the defect's volumes and slopes has 3 methods. Of the 11 that aren't close to zero, they differ on the sign of 1 (the uniaxial slope for the barrier on [1 -1 0]), and their range is a median 26% of the largest size. With r²SCAN in a supercell of 440 sites with its own shape and k-point, the migration volume is -5.4 Å³ against -5.3, which differs by 1% of the host's volume per atom. Its dipole's components change by up to 0.3 eV and its principal values by 0.1, of at most 7.0. The barrier there is 1.26 eV against 1.27, a change of 0.2%.", "series_in_r²SCAN": {"hydrostatic_pressure": {"volume_change_%": [-1.5, 0.0, 1.5], "pressure_GPa": [1.01, 0.0, -0.94], "lowest_form": {"mean_distance_from_Cu_to_its_4_nearest_Se_Å": [2.396, 2.407, 2.419], "mean_distance_from_an_empty_site_of_Zn_to_its_neighbours_Å": [2.309, 2.35, 2.392]}, "saddle": {"mean_distance_from_Cu_to_its_4_nearest_Se_Å": [2.42, 2.427, 2.434], "mean_distance_from_an_empty_site_of_Zn_to_its_neighbours_less_any_that_has_left_its_site_Å": [2.355, 2.385, 2.415]}, "barrier_eV": [1.233, 1.267, 1.298]}, "biaxial_strain_on_(0 0 1)_unless_another_is_named": {"strain_%": [-2.0, -1.0, 0.0, 1.0, 2.0], "stress_GPa": [-1.73, -0.84, 0.0, 0.78, 1.52], "volume_change_per_unit_strain": 0.83, "lowest_form": {"plane": ["(0 0 1)", "(0 0 1)", null, "(0 1 0)", "(0 1 0)"], "mean_distance_from_Cu_to_its_4_nearest_Se_Å": [2.398, 2.403, 2.407, 2.415, 2.423], "mean_distance_from_an_empty_site_of_Zn_to_its_neighbours_Å": [2.302, 2.325, 2.35, 2.371, 2.394]}, "saddle": {"plane": ["(0 1 0)", "(0 1 0)", null, "(0 0 1)", "(0 0 1)"], "mean_distance_from_Cu_to_its_4_nearest_Se_Å": [2.413, 2.42, 2.427, 2.428, 2.43], "mean_distance_from_an_empty_site_of_Zn_to_its_neighbours_less_any_that_has_left_its_site_Å": [2.361, 2.372, 2.385, 2.409, 2.433]}, "barrier_eV": [1.107, 1.187, 1.267, 1.233, 1.183]}, "uniaxial_stress_along_[1 1 0]_unless_another_is_named": {"strain_%": [-1.0, 0.0, 1.0], "stress_GPa": [-0.83, 0.0, 0.8], "volume_change_per_unit_strain": 0.42, "lowest_form": {"direction": ["[1 -1 0]", null, "[1 1 0]"], "mean_distance_from_Cu_to_its_4_nearest_Se_Å": [2.406, 2.407, 2.411], "mean_distance_from_an_empty_site_of_Zn_to_its_neighbours_Å": [2.335, 2.35, 2.361]}, "saddle": {"direction": ["[1 0 1]", null, "[1 1 0]"], "mean_distance_from_Cu_to_its_4_nearest_Se_Å": [2.425, 2.427, 2.429], "mean_distance_from_an_empty_site_of_Zn_to_its_neighbours_less_any_that_has_left_its_site_Å": [2.377, 2.385, 2.397]}, "barrier_eV": [1.213, 1.267, 1.249]}}, "run_times": ["r²SCAN relaxation and search for lower states of the perfect supercell, in the DFT code, 2 runs (256 to 440 atoms): 343 to 1,618 s each on 32 vCPUs (AMD EPYC 9755, Intel Xeon).", "r²SCAN relaxation and search for lower states, in the DFT code, 2 runs (255 to 439 atoms): 1,586 to 4,637 s each on 32 vCPUs (AMD EPYC 9755).", "r²SCAN relaxations and searches for lower states under strain of the perfect supercell, in the DFT code, 6 runs (256 atoms): 743 to 1,732 s each on 32 vCPUs (AMD EPYC 9755, Intel Xeon 6975P-C).", "r²SCAN relaxations and searches for lower states under strain, in the DFT code (255 atoms): 5,989 s on 32 vCPUs (Intel Xeon 6975P-C).", "r²SCAN saddle search and search for lower states, in the DFT code, 2 runs (255 to 439 atoms): 4,395 to 7,993 s each on 32 vCPUs (AMD EPYC 9755, Intel Xeon 6975P-C).", "r²SCAN saddle searches and searches for lower states under strain, in the DFT code (255 atoms): 14,319 s on 32 vCPUs (Intel Xeon 6975P-C).", "HSE06 relaxation and search for lower states of the perfect supercell, in the DFT code (256 atoms): 89 s on one H100.", "HSE06 relaxation and search for lower states, in the DFT code (255 atoms): 137 s on one H100.", "HSE06 saddle search and search for lower states, in the DFT code (255 atoms): 152 s on one H100.", "PBEsol relaxation and search for lower states of the perfect supercell, in the DFT code (256 atoms): 365 s on 32 vCPUs (AMD EPYC 9755).", "PBEsol relaxation and search for lower states, in the DFT code (255 atoms): 832 s on 32 vCPUs (AMD EPYC 9755).", "PBEsol saddle search and search for lower states, in the DFT code (255 atoms): 830 s on 32 vCPUs (AMD EPYC 9755)."]}